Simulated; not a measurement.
{"formula": "K2ZrGeS5", "space_group": "Cmc2_1", "property": "band gap", "method": {"name": "HSE06, without phonons or spin–orbit coupling, but for the values that name the coupling", "program": "dft", "known_error": "In our tests on 150 semiconductors to which it gave 1 to 4 eV, HSE06 missed the measured gap by 0.3 eV on average, and was up to about 1 eV too narrow in ionic ones."}, "values": {"band_gap_eV": 1.78, "gap_type": "direct", "valence_top_at": "Γ", "conduction_bottom_at": "Γ", "least_direct_gap_eV": 1.78, "band_gap_with_spin_orbit_eV": 1.78}, "structure": {"cell": {"a": 3.739, "b": 18.187, "c": 13.435}, "sites": [["K", "4a", 0, 0.1221, 0], ["K", "4a", 0, 0.1331, 0.3576], ["Zr", "4a", 0, 0.2123, 0.6488], ["Ge", "4a", 0, 0.4395, 0.2638], ["S", "4a", 0, 0.0483, 0.6596], ["S", "4a", 0, 0.302, 0.0266], ["S", "4a", 0, 0.3171, 0.2894], ["S", "4a", 0, 0.3379, 0.6778], ["S", "4a", 0, 0.4983, 0.399]], "relaxed_in": "r²SCAN+rVV10", "starting_structure": "a calculated one from the Alexandria database"}, "ground_state": {"method": "r²SCAN+rVV10", "program": "dft", "energy_above_hull_meV_per_atom": 34, "band_gap_eV": 1.14, "magnetic_order": "none"}, "notes_on_the_results": {"notes": ["Spin–orbit coupling doesn't change the gap in r²SCAN on this structure, and so is taken not to change HSE06's."]}, "run_times": {"this_property": ["HSE06 single point with band energies (18 atoms, 40 k-points, bands at 2 k-points): 37 s on 32 vCPUs (Intel Xeon).", "r²SCAN single point, 2 runs (18 atoms): 12 s (20 k-points) and 38 s (80 k-points) on 4 vCPUs (Intel Xeon).", "r²SCAN single point with band energies (18 atoms, 20 k-points, bands at 52 k-points): 20 s on 16 vCPUs (Intel Xeon).", "r²SCAN single point with band energies (18 atoms, 20 k-points, bands at 5 k-points): 18 s on 4 vCPUs (Intel Xeon).", "r²SCAN+SOC single point with band energies (18 atoms, 20 k-points, with a search for the band edges over many further k-points): 3.3 min on 16 vCPUs (Intel Xeon).", "Together these used 82 vCPU-minutes.", "Of these, the runs added for a study of the band edges with spin–orbit coupling (methods run: r²SCAN, r²SCAN+SOC) used 63 vCPU-minutes.", "A calculation may also rest on runs that weren't added for it."]}}